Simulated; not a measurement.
{"formula": "CsAgUSe3", "space_group": "Cmcm", "property": "lattice thermal conductivity", "of": {"temperature_K": 600}, "method": {"name": "the phonons' Boltzmann equation with three-phonon, four-phonon and isotope scattering but none by spins, and wave-like tunnelling between branches, on forces from r²SCAN+rVV10", "program": "The DFT code, phono3py 4.13 and FourPhonon 1.3, with our own scripts for the force constants", "known_error": "Our test against measurement left out runs that failed such a check."}, "notes": ["The forces are those of the ferromagnetic state that was calculated, at 0 K. Heat that the spins carry is left out, and so is their scattering of phonons. That scattering would lower the lattice's part, above all where the spins are disordered. In our test at 300 K, MnF₂, MnO and MnTe, and NiO and Fe₂O₃ with a U, came out at 0.7 to 1.4 times their measured conductivities, but Cr₂O₃ at 3.4 times.", "An element's sites are numbered in the order in which the structure lists them.", "Wavevectors q are in the reciprocal axes of the conventional cell.", "The vibrations are calculated without spin–orbit coupling, which can shift them with such heavy atoms.", "The remaining notes are on the crystal's structure and ground state.", "A partly filled 5f shell has several states in r²SCAN, and a calculation can end in one that is up to 0.1 eV per atom above the lowest, with another gap and another ranking of the magnetic orders.", "The ground state's moments on uranium are the spins alone, without the orbital moments that spin–orbit coupling brings. The real moments on uranium, and their order, may be quite different, or they may vanish.", "r²SCAN puts the filled 5f levels of uranium too high and the empty ones too low, so the real gap may be much wider than r²SCAN's.", "The ground state's two gaps alone don't show whether spin–orbit coupling has inverted the bands.", "With spin–orbit coupling a gap in r²SCAN+rVV10 is usually too narrow, unless the bands are inverted, so it needn't be nearer the real one than the gap without.", "r²SCAN+rVV10 can choose the wrong magnetic order, or give one to a crystal that really has none."], "caution": "Some of these results are doubtful; see the notes after them.", "structure": {"cell": {"a": 4.271, "b": 15.541, "c": 10.872}, "sites": [["Cs", "4c", 0, 0.2546, 0.25], ["Ag", "4c", 0, 0.5423, 0.25], ["U", "4a", 0, 0, 0], ["Se", "4c", 0, 0.9407, 0.25], ["Se", "8f", 0, 0.3795, 0.5392]], "relaxed_in": "r²SCAN+rVV10", "starting_structure": "a measured one from the Crystallography Open Database"}, "values": {"conductivity_W_per_m_K": null}, "ground_state": {"method": "r²SCAN+rVV10", "program": "dft", "energy_above_hull_meV_per_atom": 0, "magnetic_order": "ferromagnetic", "kind_of_order_is_decided_in_this_method": false}, "notes_on_the_results": {"notes": ["The conductivity isn't settled, since the fitted force constants miss the harmonic forces by 5.2%, where the limit is 5%. That is a failure of the fit, which in a magnet or a metal can come of the electrons changing their state as the atoms move.", "In displacements as large as thermal motion's at 600 K the cubic forces are 35.3% of the harmonic ones, and we trust force constants of the lattice at rest only up to 30%. Its phonons' widths are on average 5.2% of their frequencies. The solution itself came to 0.85 W/(m K), as a mean over directions. That and the figures below may be far off, and count as no values. In our tests, crystals that were too anharmonic mostly came out at 0.4 to 0.9 times their measured conductivities, but CuI at 4 times. The force constants were fitted to the forces in 116 randomly displaced supercells, with Born charges found by perturbation theory with PBEsol+U, on the crystal as relaxed in that, with a U of 4 eV on uranium.", "By direction, the solution came to 1.21 W/(m K) along a, 0.38 along b and 0.96 along c.", "The heat capacity is 1.37 MJ/(m³ K). In displacements as large as classical thermal motion's, the cubic forces are 35% of the harmonic ones. The strongest bonds set that figure, which says little of a loosely held atom. Over all the modes, most of which carry little heat, the phonons' widths are on average 5.2% of their frequencies. Four-phonon collisions make 13% of the scattering of those that carry the heat.", "Half of the heat is carried by phonons below 34 cm⁻¹, and nine tenths below 88, in a spectrum that reaches 193. Half is carried by free paths of over 10 nm, in modes that hold 1.8% of the heat capacity. Half is carried by phonons that are faster than 1.5 km/s, and half by those that live longer than 7.0 ps. These medians follow whichever modes still carry the heat, so more scattering can raise them. Those figures are of the mean over directions. In the worst one, half of the heat is carried by modes that hold 0.43% of the heat capacity, and the carriers' velocities have a median component that way of 0.95 km/s, and their lifetimes a median of 9.1 ps. In the best, those are 1.5%, 1.3 km/s and 6.5 ps.", "By frequency, in steps of 20 cm⁻¹ from zero, the shares of the heat are 21, 40, 20, 7, 5 and 4%, with 4% above 120. By branch, counted from the lowest at each wavevector, the first 6 carry 15, 20, 26, 7, 7 and 1%, and the other 30 together 23%.", "These are the 8 modes with the largest shares of the heat on this mesh of 750 wavevectors, each with its number of equivalent wavevectors, its frequency, speed and lifetime, and their joint share: branch 3 at q = (1/15, 0, 0), ×2, 17 cm⁻¹, 3.2 km/s, 54 ps, 4.2%; branch 3 at q = (1/15, 1/5, 1/5), ×8, 28 cm⁻¹, 3.0 km/s, 11 ps, 2.4%; branch 3 at q = (1/15, 0, 1/5), ×4, 26 cm⁻¹, 3.2 km/s, 14 ps, 1.9%; branch 2 at q = (1/15, 0, 1/5), ×4, 18 cm⁻¹, 2.1 km/s, 25 ps, 1.6%; branch 2 at q = (1/15, 0, 0), ×2, 9 cm⁻¹, 1.8 km/s, 62 ps, 1.5%; branch 3 at q = (0, 0, 1/5), ×2, 23 cm⁻¹, 3.5 km/s, 13 ps, 1.5%; branch 2 at q = (1/15, 1/5, 1/5), ×8, 20 cm⁻¹, 2.1 km/s, 13 ps, 1.4%; branch 3 at q = (0, 1/5, 1/5), ×4, 25 cm⁻¹, 3.3 km/s, 8.7 ps, 1.4%. The modes nearest Γ also stand for the longer waves that the mesh misses, so their shares, and those of the lowest frequencies, depend on the mesh.", "It would be 15% higher without four-phonon scattering, the same with one isotope of each element, and 1% lower by relaxation times, which treat every collision as resisting the flow. Tunnelling between modes gives 12% of it, or 0.10 W/(m K), which is left out of the shares of the heat above. Our own correction for the longest sound waves, which phono3py's mesh samples poorly, gives 9% of the conductivity. In grains of 100 nm, whose walls scatter every phonon, it is 0.73 W/(m K), or 86% as much. That includes 0.11 W/(m K) of tunnelling, which was calculated again with the walls' scattering added to the modes' widths. Of the heat in those grains, tunnelling aside, half is carried below 38 cm⁻¹ and nine tenths below 94, and the lowest three branches carry 55%. With tunnelling, the conductivity within such a grain is 1.02 W/(m K) along a, 0.33 along b and 0.84 along c. Tunnelling isn't calculated again for the mean values without four-phonon scattering and with one isotope of each element, but is held at 0.10 W/(m K).", "By the fitted force constants, the lowest optical mode at Γ is 44 cm⁻¹, moving the atoms mostly along a, with 73% of its kinetic energy on Cs and 18% on Ag; and the lowest mode of the waves that double the cell, at q = (0, 0, 1/2), is 23 cm⁻¹, moving the atoms mostly along b, with 35% of its kinetic energy on Se (23% on Se2 and 12% on Se1), 32% on U, 17% on Ag and 15% on Cs. Under 40 cm⁻¹ the fit can be off by tens of cm⁻¹, and can hide a weak instability. A mode can be low because its atoms are heavy, so these shares needn't show which atom is held most loosely.", "At 600 K its phonons are strongly damped. Heat then also shifts their frequencies, which is left out, and can change the value by a third or more.", "Its harmonic spectrum, by frozen waves, isn't settled, since in the runs for the forces the crystal didn't keep the energy or the gap with which it relaxed. So its stability isn't known, and the same may have spoilt the numbers here.", "The remaining notes are on the crystal's structure and ground state.", "The magnetic order is undecided, since the states that were compared may fill their orbitals differently."]}, "run_times": {"this_property": ["Drawing of randomly displaced supercells: 1 s on 4 vCPUs (AMD EPYC).", "r²SCAN+rVV10 single point, 118 runs (spin-polarised): from 3.0 min (36 atoms, 3×3×3 k-mesh) to 50 min (60 atoms, 40 k-points) on 16 vCPUs, summing to 34 h.", "r²SCAN+rVV10 single point, 3 runs (60 atoms, spin-polarised): from 17 min to 24 min (both of those: 48 k-points) on 32 vCPUs (AMD EPYC), summing to 62 min.", "r²SCAN+rVV10 single point, with its SCF unconverged, 2 runs (60 atoms, 48 k-points, spin-polarised): 93 min to 2.9 h each on 32 vCPUs (AMD EPYC).", "r²SCAN+rVV10 single point, out of memory (60 atoms, 48 k-points, spin-polarised): 2 s on 32 vCPUs (AMD EPYC).", "PBEsol+U single point, 6 runs (12 atoms, spin-polarised): from 20 s (16 k-points, light settings) to 9.8 min (36 k-points) on 4 vCPUs (AMD EPYC), summing to 19 min.", "PBEsol+U search for the lowest filling of the orbitals, 3 runs (12 atoms, spin-polarised, light settings): from 24 s (8 k-points) to 9.0 min (10 k-points) on 4 vCPUs (AMD EPYC), summing to 15 min.", "PBEsol+U relaxation, 4 runs (12 atoms, spin-polarised): from 49 s (36 k-points, 5 steps) to 2.2 min (36 k-points, 8 steps) on 16 vCPUs (AMD EPYC), summing to 6.4 min.", "PBEsol+U single point with band energies, 2 runs (12 atoms, 108 k-points, spin-polarised): 31 s (bands at 10 k-points) and 52 s (bands at 76 k-points) on 16 vCPUs (AMD EPYC).", "PBEsol+U DFPT permittivity and Born charges with their ground state (12 atoms, 48 k-points, 336-point k-mesh for the field's response in a reduced basis, spin-polarised): 9.8 min on 32 vCPUs (AMD EPYC).", "phono3py and FourPhonon, phonon Boltzmann transport with three-phonon scattering and randomly sampled four-phonon processes, after a fit of force constants to given forces (12 atoms, 750 three-phonon q-points): 5.1 min on 16 vCPUs (Intel Xeon).", "Together these used 734 vCPU-hours."]}}